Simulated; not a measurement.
{"formula": "Cd3BeSe4", "space_group": "P-43m", "property": "point defect", "of": {"defect": "Be vacancy"}, "method": {"name": "HSE06 supercell at one k-point, with the atoms held where r²SCAN+rVV10 left them after a search in PBEsol, and corrected for its size", "program": "VASP 6.6.1, with our DFT code for the band gap and the permittivities, and pydefect 0.10.1 for the correction", "known_error": "This sort of defect wasn't checked systematically, but donors' levels deeper than 0.1 eV were 0.3 eV from measured ones on average, and anion vacancies' 0.5 eV; it binds localised holes less deeply than our study in r²SCAN, by up to 2 eV in the widest gaps."}, "notes": ["Charges from +4 to −2 were calculated, in a supercell of 48 atoms whose images lie 10.1 Å apart. There, at one mean-value k-point, away from Γ, VASP relaxed 31 defect structures with PBEsol, and then, with r²SCAN+rVV10, the best at each charge that the defect held. A relaxation stops, often at its first step in the second functional, once it is predicted to gain under 4 meV more in the first or 8 meV in the second, and that gain is counted. One that runs out of steps may have up to 50 meV left. The size correction (after Kumagai and Oba) uses a static permittivity of 9.6.", "At a charge of 0 or above, the vacancy's holes can bond the anions around it in many ways. So further starting structures brought those anions together, or moved one towards the empty site. The most promising new structures, if any, were also relaxed in r²SCAN+rVV10, and count where it finds them clearly lower. A still lower one isn't ruled out.", "The remaining notes are on the crystal's structure and ground state.", "The gap in r²SCAN+rVV10 is typically 20 to 30% too narrow, by our tests."], "caution": "Some of these results are doubtful; see the notes after them.", "structure": {"cell": {"a": 5.855}, "sites": [["Cd", "3c", 0, 0.5, 0.5], ["Be", "1a", 0, 0, 0], ["Se", "4e", 0.2238, 0.2238, 0.2238]], "relaxed_in": "r²SCAN+rVV10", "starting_structure": "a calculated one from the Alexandria database"}, "values": {"host_band_gap_eV": 2.12, "stable_charges": [2, 0, -2], "further_charges_may_be_stable": true, "transition_levels": [{"charges": "+2/0", "above_valence_band_eV": 0.6, "below_conduction_band_eV": 1.52}, {"charges": "0/-2", "above_valence_band_eV": 0.74, "below_conduction_band_eV": 1.39}]}, "ground_state": {"method": "r²SCAN+rVV10", "program": "our DFT code", "energy_above_hull_meV_per_atom": 37, "magnetic_order": "none"}, "notes_on_the_results": {"notes": ["VASP then ran HSE06 on seven of the defect's structures and on the perfect cell, with the atoms held. Those are the states that were stable in r²SCAN or might become so, and the hybrid hasn't tested any other charge. The valence-band top is the perfect cell's highest level, moved by r²SCAN's step from its k-point to the true top, and the gap of 2.1 eV is HSE06's by our DFT code.", "As the Fermi level rises through the gap, the defect's charge goes from +2 to 0, then −2. (+2/0) lies 0.60 eV above the valence-band top and 1.52 eV below the conduction-band bottom. It takes more than one electron at once (negative U), and there the charge +1 lies 0.55 eV higher. (0/−2) lies 0.74 eV above the valence-band top and 1.39 eV below the conduction-band bottom. It takes more than one electron at once, but there the charge −1 lies 0.04 eV higher, so near that a negative U isn't shown.", "Counting from the valence-band top, the study from r²SCAN+rVV10's energies, in the same gap, has (+2/−1) unsettled at 0.37 eV; (−1/−2) at 0.94 eV. That study's energy at a charge of −1 isn't plain r²SCAN's, whose self-interaction tends to spread a carrier. The trapped hole's energy is taken from its orbital, as calculated in the same structure without that carrier.", "At a charge of −2, its 4 nearest Se (at first 2.27 Å away) move by under 0.05 Å on average. At a charge of 0, its 4 nearest Se (at first 2.27 Å away) move by up to 0.1 Å outwards and 0.5 Å inwards, and two Se have formed a bond of 2.43 Å. At a charge of +2, one Se atom nearby moves 2.9 Å, into the empty site, and then has 3 Se at 2.58 Å.", "With self-interaction taken out, the study in r²SCAN traps a hole 0.94 eV from the valence-band top, at a charge of −1. Methods can differ by half an eV or more on such a carrier, even on one structure.", "At a charge of +2 it has in effect become Se on Be's site beside a vacancy of Se. No barrier to that change was calculated, so a plain vacancy may persist, with other levels. Only the nearest neighbours are listed, so longer bonds may be left out."]}, "run_times": {"this_property": ["Our DFT code, r²SCAN single point, 2 runs (8 atoms): 6 s (54 k-points) and 11 s (256 k-points) on 4 vCPUs (AMD EPYC).", "Our DFT code, r²SCAN single point with band energies, 2 runs (8 atoms, 54 k-points): 7 s (bands at 6 k-points) and 8 s (bands at 19 k-points) on 4 vCPUs (AMD EPYC).", "Our DFT code, HSE06 single point with band energies (8 atoms, 54 k-points, bands at 1 k-point): 24 s on 16 vCPUs (AMD EPYC).", "Our DFT code, r²SCAN single point with band energies (8 atoms, 5×5×5 k-mesh, bands at 4 k-points): 7 s on 4 vCPUs (AMD EPYC).", "Our DFT code, r²SCAN DFPT Γ-point phonons, permittivity and Born charges with their ground state (8 atoms, 5×5×5 k-mesh, further k-points of its own for the field's response): 39 s on 16 vCPUs (AMD EPYC).", "pydefect, finite-size charge corrections, 43 runs: 1 to 3 s each on 4 vCPUs (AMD EPYC), summing to 90 s.", "Its runs, timed or not, include those on the perfect crystal, and the semilocal search for the defect's structures."]}}